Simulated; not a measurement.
{"formula": "C17H14CoN2O4", "space_group": "P-1", "property": "band gap and magnetic moments under pressure", "method": {"name": "r²SCAN+rVV10, from cells of slightly less and more volume with the shape and atoms relaxed, at 0 K", "program": "dft", "known_error": "In our tests of r²SCAN on nine mostly stiff crystals without moments, the gap's dE/d ln V was on average 1.0 eV from the measured one and its dE/dP 7 meV per GPa, though a soft crystal's error per GPa can be many times that, and those tests say nothing of a magnet's slopes."}, "notes": ["Its molecules, chains or layers are only weakly bound to one another, so the modulus, and any slope per GPa, is rough.", "The remaining notes are on the crystal's structure and ground state.", "Without a U, the gap in r²SCAN+rVV10 of a compound with moments on an open d shell can be several times too narrow.", "r²SCAN+rVV10 can choose the wrong magnetic order, or give one to a crystal that really has none."], "caution": "Some of these results are doubtful; see the notes after them.", "structure": {"cell": {"a": 6.745, "b": 9.352, "c": 10.883, "alpha": 87.63, "beta": 89.48, "gamma": 88.82}, "sites": [["N", "2i", 0.231, 0.1687, 0.4032], ["N", "2i", 0.2451, 0.0718, 0.178], ["H", "2i", 0.1185, 0.224, 0.9883], ["H", "2i", 0.105, 0.4042, 0.603], ["H", "2i", 0.1442, 0.4314, 0.4418], ["H", "2i", 0.1474, 0.0854, 0.8827], ["H", "2i", 0.2249, 0.1807, 0.7095], ["H", "2i", 0.2586, 0.9147, 0.6941], ["H", "2i", 0.2824, 0.4815, 0.9437], ["H", "2i", 0.293, 0.407, 0.7974], ["H", "2i", 0.2687, 0.8492, 0.9441], ["H", "2i", 0.2968, 0.7059, 0.5566], ["H", "2i", 0.2998, 0.6677, 0.1154], ["H", "2i", 0.3088, 0.6151, 0.3452], ["H", "2i", 0.3475, 0.4257, 0.5431], ["H", "2i", 0.3559, 0.181, 0.931], ["Co", "2i", 0.2171, 0.2813, 0.2354], ["C", "2i", 0.0975, 0.587, 0.8094], ["C", "2i", 0.2026, 0.38, 0.5258], ["C", "2i", 0.2226, 0.2223, 0.5146], ["C", "2i", 0.2144, 0.1359, 0.9602], ["C", "2i", 0.2334, 0.1319, 0.6211], ["C", "2i", 0.2528, 0.9862, 0.6129], ["C", "2i", 0.2444, 0.0275, 0.0631], ["C", "2i", 0.2507, 0.0249, 0.3935], ["C", "2i", 0.262, 0.9278, 0.4957], ["C", "2i", 0.2873, 0.5077, 0.8448], ["C", "2i", 0.2591, 0.973, 0.2722], ["C", "2i", 0.268, 0.8816, 0.0386], ["C", "2i", 0.2781, 0.8245, 0.2555], ["C", "2i", 0.285, 0.7805, 0.1335], ["C", "2i", 0.2829, 0.7783, 0.4765], ["C", "2i", 0.2907, 0.7285, 0.3605], ["C", "2i", 0.4691, 0.5931, 0.8125], ["O", "2i", 0.0597, 0.482, 0.2033], ["O", "2i", 0.0953, 0.7222, 0.7949], ["O", "2i", 0.4398, 0.3432, 0.1053], ["O", "2i", 0.469, 0.3998, 0.2973]], "relaxed_in": "r²SCAN+rVV10", "starting_structure": "a measured one from the Crystallography Open Database"}, "values": {"gap_slope_with_pressure_meV_per_GPa": 13.2, "gap_slope_with_log_volume_eV": -0.25, "least_direct_gap_slope_with_log_volume_eV": -0.25, "log_moment_slope_with_log_volume": -0.02, "hydrostatic_bulk_modulus_GPa": 19.0}, "ground_state": {"method": "r²SCAN+rVV10", "program": "dft", "energy_above_hull_meV_per_atom": 151, "band_gap_eV": 1.76, "magnetic_order": "ferromagnetic", "kind_of_order_is_decided_in_this_method": false}, "notes_on_the_results": {"notes": ["With 2% less and more volume (steps of 0.02 in ln V), and the shape and atoms relaxed, in the same magnetic order, the pressure changes by +0.42 and −0.34 GPa, which is a bulk modulus of 19.0 GPa. Each 1% of volume changes a by 0.26%, b by 0.28% and c by 0.47%, and the angles too.", "The r²SCAN+rVV10 gap changes by +7 meV when squeezed and by −3 meV when stretched, so dE/d ln V is −0.25 eV and dE/dP is 13.2 meV per GPa. The two sides differ, so that slope is rough.", "The gap stays direct, so the least direct gap has nearly the same slope.", "The integral of the spin density's size, which is 0.08 μB per atom, changes by +0.04% when squeezed and by −0.04% when stretched, so d ln m/d ln V is −0.02. The net moment doesn't change.", "A slope of under 1 eV in the volume is within the method's error, so even its sign is unsure.", "The remaining notes are on the crystal's structure and ground state.", "Its volume ends 6% smaller than in the measured structure from which it began. The calculation leaves out thermal and zero-point expansion.", "The magnetic order is undecided, since the lowest states are too close to rank with confidence."]}, "run_times": {"this_property": ["r²SCAN+rVV10 relaxation in a fixed cell, 11 runs (76 atoms, 60 k-points, spin-polarised): from 48 s (1 step) to 6.5 min (5 steps) on 16 vCPUs, summing to 40 min.", "r²SCAN+rVV10 single point with band energies, 3 runs (76 atoms, 60 k-points, spin-polarised): from 69 s (bands at 37 k-points) to 97 s (bands at 50 k-points) on 16 vCPUs, summing to 4.2 min.", "Together these used 12 vCPU-hours."]}}